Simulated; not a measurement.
{"formula": "CuZn2AlTe4", "space_group": "I-42m", "property": "point defect", "of": {"defect": "Co on Zn's site"}, "method": {"name": "HSE06 supercell at one k-point, with the atoms held where r²SCAN+rVV10 left them after a search in PBEsol, and corrected for its size", "program": "VASP 6.6.1, with our DFT code for the band gap and the permittivities, and pydefect 0.10.1 for the correction", "known_error": "Twelve levels of V to Ni in five semiconductors, none an oxide or halide, lay 0.2 eV too near the valence band on average and up to 0.75."}, "notes": ["Charges from +3 to −3 were calculated, in a supercell of 48 atoms whose images lie 11.3 Å apart. There, at one mean-value k-point, away from Γ, VASP relaxed 32 defect structures with PBEsol, and then, with r²SCAN+rVV10, the best at each charge that the defect held. A relaxation stops, often at its first step in the second functional, once it is predicted to gain under 4 meV more in the first or 8 meV in the second, and that gain is counted. One that runs out of steps may have up to 50 meV left. The size correction (after Kumagai and Oba) uses a static permittivity of 10.2 to 10.3 by axis.", "Where Co has a partly filled d or f shell, its levels are less sure, since its structures and spins are r²SCAN's, and a hybrid too can misplace such a shell.", "Only the nearest neighbours are listed, so longer bonds may be left out.", "The remaining notes are on the crystal's structure and ground state.", "r²SCAN+rVV10 puts Cu's and Ag's filled d levels too high, so such a compound's gap is typically 0.6 to 1.1 eV too narrow, and can close.", "With spin–orbit coupling a gap in r²SCAN+rVV10 is usually too narrow, so it needn't be nearer the real one than the gap without."], "structure": {"cell": {"a": 6.049, "c": 12.053}, "sites": [["Cu", "2a", 0, 0, 0], ["Zn", "4d", 0, 0.5, 0.25], ["Al", "2b", 0, 0, 0.5], ["Te", "8i", 0.2457, 0.2457, 0.1226]], "relaxed_in": "r²SCAN+rVV10", "starting_structure": "a calculated one from the Alexandria database"}, "values": {"host_band_gap_eV": 2.26, "stable_charges": [0, -1], "transition_levels": [{"charges": "0/-1", "above_valence_band_eV": 1.36, "below_conduction_band_eV": 0.9}]}, "ground_state": {"method": "r²SCAN+rVV10", "program": "our DFT code", "energy_above_hull_meV_per_atom": 0, "magnetic_order": "none"}, "notes_on_the_results": {"notes": ["VASP then ran HSE06 on two of the defect's structures and on the perfect cell, with the atoms held. Those are the states that were stable in r²SCAN or might become so, and the hybrid hasn't tested any other charge. The valence-band top is the perfect cell's highest level, moved by r²SCAN's step from its k-point to the true top, and the gap of 2.3 eV is HSE06's by our DFT code. These values leave out spin–orbit coupling, which narrows the ground state's gap by 0.18 eV.", "As the Fermi level rises through the gap, the defect's charge goes from 0 to −1. (0/−1) lies 1.36 eV above the valence-band top and 0.90 eV below the conduction-band bottom. No positive state was found to be stable in the gap.", "Counting from the valence-band top, the study from r²SCAN+rVV10's energies, in the same gap, has (0/−1) at 1.29 eV.", "At a charge of 0, with three unpaired electrons and 92% of the atoms' spin on one Co, it has 4 Te at 2.59 Å, where Zn had 4 Te at 2.63 Å. At a charge of −1, with two unpaired electrons and 98% of the atoms' spin on one Co, it has 4 Te at 2.56 to 2.59 Å, where Zn had 4 Te at 2.63 Å."]}, "run_times": {"this_property": ["Our DFT code, r²SCAN single point, 2 runs (8 atoms): 7 s (75 k-points) and 10 s (200 k-points) on 4 vCPUs (AMD EPYC).", "Our DFT code, r²SCAN single point with band energies, 3 runs (8 atoms, 75 k-points): from 7 s (bands at 13 k-points) to 11 s (bands at 49 k-points) on 4 vCPUs (AMD EPYC), summing to 27 s.", "Our DFT code, HSE06 single point with band energies (8 atoms, 75 k-points, bands at 4 k-points): 73 s on 16 vCPUs (AMD EPYC).", "Our DFT code, r²SCAN DFPT Γ-point phonons, permittivity and Born charges with their ground state (8 atoms, 75 k-points, 7×7×7 k-mesh for the density and further k-points of its own for the field's response): 34 s on 16 vCPUs (AMD EPYC).", "pydefect, finite-size charge corrections, 37 runs: 2 to 4 s each on 4 vCPUs, summing to 96 s.", "Its runs, timed or not, include those on the perfect crystal, and the semilocal search for the defect's structures."]}}